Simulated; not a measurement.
{"formula": "EuGa2Sb2O7", "space_group": "R32", "property": "band gap", "method": {"name": "HSE06, without phonons or spin–orbit coupling", "program": "our DFT code", "known_error": "In our tests on three rock-salt chalcogenides of divalent europium, HSE06's gap was 1 to 1.5 eV narrower than the measured one, and we have no test on its other compounds."}, "notes": ["With divalent europium this gap depends on the code: VASP's is usually about 0.3 eV narrower than our DFT code's.", "HSE06's band edges were sought on its k-mesh, at points where the ground state's bands lie at or near their edges, and where its own levels pointed to a narrower gap. So a place that symmetry doesn't fix is usually taken from those bands, and is only rough.", "HSE06 with spin–orbit coupling isn't set up here for magnets.", "Spin–orbit coupling, which is left out, may change this gap.", "Coordinates of k are in the reciprocal axes of the conventional cell.", "The remaining notes are on the crystal's structure and ground state.", "r²SCAN can make the volume of a compound of divalent Eu 5% too small.", "r²SCAN puts europium's filled 4f states too high, so the real gap may be much wider than r²SCAN's.", "r²SCAN can choose the wrong magnetic order, or give one to a crystal that really has none."], "caution": "The crystal's structure or ground state is in some doubt; see the notes after the results.", "structure": {"cell": {"a": 5.402, "c": 23.702}, "sites": [["Eu", "3a", 0, 0, 0], ["Ga", "6c", 0, 0, 0.4242], ["Sb", "6c", 0, 0, 0.2227], ["O", "3b", 0, 0, 0.5], ["O", "18f", 0.0108, 0.3797, 0.9348]], "relaxed_in": "r²SCAN", "starting_structure": "a calculated one from the Alexandria database"}, "values": {"band_gap_eV": 1.43, "gap_type": "direct", "valence_top_at": "near k = (0.34, 0.34, 0)", "conduction_bottom_at": "near k = (0.34, 0.34, 0)", "least_direct_gap_eV": 1.43, "band_gap_with_spin_orbit_eV": null}, "ground_state": {"method": "r²SCAN", "program": "our DFT code", "energy_above_hull_meV_per_atom": 77, "band_gap_eV": 0.07, "band_gap_with_spin_orbit_eV": 0.0, "magnetic_order": "ferromagnetic", "kind_of_order_is_decided_in_this_method": false}, "notes_on_the_results": {"notes": ["Both edges belong to the majority spin.", "The valence bands are as high at Γ, to within 0.01 eV.", "The remaining notes are on the crystal's structure and ground state.", "Going by its formulas, the lowest mixture of competing phases holds more trivalent Eu than the crystal does. r²SCAN binds that ion too weakly, and so puts the crystal too low against that mixture.", "The magnetic order is undecided, since the lowest states are too close to rank with confidence."]}, "run_times": {"this_property": ["Our DFT code, HSE06 single point with band energies (12 atoms, 32 k-points, bands at 3 k-points, spin-polarised): 37 s on 16 vCPUs (AMD EPYC)."]}}